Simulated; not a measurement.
{"formula": "Er2Zn17", "space_group": "R-3m", "property": "plasma frequency and Fermi velocity", "method": {"name": "r²SCAN", "program": "Our DFT code and BoltzTraP2 26.3.1", "known_error": "In our tests on 28 metals, its plasma frequencies missed the measured ones by 13% in the median and were mostly too high, most of all in the magnets Fe and FeSn, at 1.7 and 2.6 times the measured."}, "notes": ["BoltzTraP2 interpolated the bands from 552 irreducible k-points. The sums over the Fermi surface are at 300 K, without spin–orbit coupling. The plasma frequency is Drude's, unscreened. All electrons are taken to have one mean free path λ, which isn't calculated. Correlations that make electrons heavier are left out.", "The remaining notes are on the crystal's structure and ground state.", "Er is calculated as trivalent, with its 4f electrons held in the core, so their moment and levels are left out. Its PAW file is pslibrary's, regenerated with an added f projector that was set by agreement with VASP."], "structure": {"cell": {"a": 8.816, "c": 12.934}, "sites": [["Er", "6c", 0, 0, 0.3349], ["Zn", "6c", 0, 0, 0.0996], ["Zn", "9d", 0.5, 0, 0.5], ["Zn", "18f", 0.2973, 0, 0], ["Zn", "18h", 0.1622, 0.8378, 0.4861]], "relaxed_in": "r²SCAN", "starting_structure": "a measured one from the Crystallography Open Database"}, "values": {"plasma_frequency_eV": 4.35, "rms_fermi_velocity_1e5_m_per_s": 7.43, "resistivity_times_mean_free_path_1e-16_ohm_m2": 20.1, "lowest_plasma_frequency_eV": 4.3, "highest_plasma_frequency_eV": 4.47, "resistivity_times_mean_free_path_along_best_axis_1e-16_ohm_m2": 19.7, "resistivity_times_mean_free_path_along_worst_axis_1e-16_ohm_m2": 20.3}, "ground_state": {"method": "r²SCAN", "program": "our DFT code", "energy_above_hull_meV_per_atom": 0, "magnetic_order_without_4f_moments": "none"}, "notes_on_the_results": {"notes": ["The plasma frequency is 4.30 eV in the ab plane and 4.47 along c, with a root mean square of 4.35. On their own k-mesh, these sums have 0.20 states per eV and atom at the Fermi level.", "The resistivity times λ is 20.3 × 10⁻¹⁶ Ω m² in the ab plane and 19.7 along c, with a harmonic mean of 20.1."]}, "run_times": {"this_property": ["Our DFT code, r²SCAN single point with band energies, 7 runs (19 atoms, 175 k-points): from 11 s (bands at 44 k-points) to 61 s (bands at 552 k-points) on 16 vCPUs (AMD EPYC), summing to 4.4 min.", "BoltzTraP2, band interpolation and Boltzmann transport, 4 runs (19 atoms, 6 bands): from 5 s (44 irreducible k-points) to 8 s (552 irreducible k-points) on 4 vCPUs (AMD EPYC), summing to 27 s.", "Together these used 72 vCPU-minutes."]}}